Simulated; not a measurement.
{"formula": "NaAg3VSe4", "space_group": "P-43m", "property": "magnetocrystalline anisotropy and orbital moments", "method": {"name": "r²SCAN with spin–orbit coupling, by second variation with a local stand-in for r²SCAN's exchange–correlation kernel in the spins' response", "program": "dft", "known_error": "We haven't tested its orbital moments against measurements."}, "notes": ["These values belong to the calculated collinear order, which may well not be the real one, and another order would have others.", "Orbital moments are means over a site's atoms, within atomic spheres, in second variation, and positive where parallel to the atom's spin.", "The finest k-mesh has 256 points, with 134 empty bands and a smearing of 0.1 eV.", "The remaining notes are on the crystal's structure and ground state.", "r²SCAN+rVV10 can give a metal moments that are too large, or that the real one lacks, and can choose the wrong order."], "caution": "The crystal's structure or ground state is in some doubt; see the notes after the results.", "values": {"anisotropy_constant_MJ_per_m3": null, "orbital_moments_μB": {"spins along a": {"Ag": 0.002, "V": -0.028}}}, "structure": {"cell": {"a": 6.184}, "sites": [["Na", "1a", 0, 0, 0], ["Ag", "3c", 0, 0.5, 0.5], ["V", "1b", 0.5, 0.5, 0.5], ["Se", "4e", 0.2743, 0.2743, 0.2743]], "relaxed_in": "r²SCAN+rVV10", "starting_structure": "a calculated one, made by putting other elements into a structure from the Materials Project or the Crystallography Open Database and relaxing it with the learned potential PET-OMat"}, "ground_state": {"method": "r²SCAN+rVV10", "program": "dft", "energy_above_hull_meV_per_atom": 85, "magnetic_order": "ferromagnetic", "kind_of_order_is_decided_in_this_method": false}, "notes_on_the_results": {"notes": ["Spin–orbit coupling is added to the collinear state by second variation. In r²SCAN the spin moments within atomic spheres are V 1.22, Se −0.05 μB.", "The crystal and its order are cubic, so to second order in the coupling no direction is favoured. The fourth-order constant that is left isn't calculated. In a metal it is usually some hundredths of a MJ/m³, but can be much more where an atom has a large orbital moment.", "The remaining notes are on the crystal's structure and ground state.", "The magnetic order is undecided, since the lowest states are too close to rank with confidence.", "The V ions lie on a symmetry axis and, by a rough count from the net moment, may have their d level partly filled. Uniform strains that split it led to no clearly lower state, but no run started from a Jahn–Teller distortion that alternates from ion to ion. So r²SCAN+rVV10 could have missed a gap that needs such a distortion, or an order of the orbitals or charges."]}, "run_times": {"this_property": ["r²SCAN single point with force-theorem magnetic anisotropy (9 atoms, 256 k-points, spin-polarised): 6.2 min on 4 vCPUs (Intel Xeon)."]}}